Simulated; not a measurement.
{"formula": "Sr2IrO4", "space_group": "I4_1/acd", "property": "dilute substitutional solute", "of": {"solute": "Sb"}, "method": {"name": "r²SCAN supercell, relaxed in a fixed cell and corrected for its strain", "program": "dft", "known_error": "In pure non-magnetic metals, plain r²SCAN missed 22 measured heats of solution by 0.13 eV on average and up to 0.5, 32 changes of volume by 0.6 Å³ and up to 3.8, with transition metals' the worst, and 18 bindings with a vacancy by 0.07 eV and up to 0.2, and all three heats at saturation were 0.3 to 0.7 eV too high; no compound was checked; no magnet was checked in this functional."}, "notes": ["One atom of Sb took the place of one of Ir or Sr or O in a ferromagnetic supercell of 112 atoms that repeats every 10.9 Å, and the atoms were relaxed in the fixed cell. Each of four unlike sites was calculated.", "An element's sites are numbered in the order in which the structure lists them.", "The values leave out spin–orbit coupling.", "The remaining notes are on the crystal's structure and ground state.", "Without a U, r²SCAN can turn an insulating oxide or halide with moments into a metal.", "The magnetic orders were compared without spin–orbit coupling, which is strong on Ir, and can change which is lowest.", "r²SCAN can give a metal moments that are too large, or that the real one lacks, and can choose the wrong order."], "caution": "The crystal's structure or ground state is in some doubt; see the notes after the results.", "structure": {"origin_choice": 2, "cell": {"a": 5.475, "c": 25.923}, "sites": [["Sr", "16d", 0, 0.25, 0.0504], ["Ir", "8a", 0, 0.25, 0.375], ["O", "16d", 0, 0.25, 0.2952], ["O", "16f", 0.1963, 0.4463, 0.125]], "relaxed_in": "r²SCAN", "starting_structure": "a measured one from the Crystallography Open Database"}, "values": {"replaces": "Ir", "heat_of_solution_from_its_element_eV": -2.63, "chemical_potential_of_the_replaced_atom_for_that_heat_from_its_element_eV": -0.06, "heat_of_solution_at_saturation_eV": 0.39, "change_of_volume_Å3_per_solute_atom": 5.2}, "ground_state": {"method": "r²SCAN", "program": "dft", "energy_above_hull_meV_per_atom": 7, "magnetic_order": "ferromagnetic", "kind_of_order_is_decided_in_this_method": false}, "notes_on_the_results": {"notes": ["Its heat of solution on Ir is −2.63 eV, counted from rhombohedral Sb (space group R-3m), so dissolving it gives off heat. That is for the growth of the host that favours the solute most, with a chemical potential, counted from the element at 0 K, of −0.06 eV for Ir, in equilibrium with solid Sr₇Ir₄O₁₅ (structure by analogy), solid Sr₄IrO₆ from the Materials Project and solid Sr₃IrO₆ (structure by analogy). The heat would be 0.42 eV on Sr, 4.90 eV on O2 and 5.60 eV on O1, in the growth that favours each. So those differences needn't be site preferences. The Sb prefers the site of Ir to that of Sr by 3.05 eV where the host is grown poorest in Ir or Sr, and the site of Ir to that of Sr by 3.01 eV where it is poorest in O. At saturation the heat on Ir is 0.39 eV, with chemical potentials, counted from the elements at 0 K, of −2.95 eV for Sb and 0.00 eV for Ir, in equilibrium with elemental Ir, solid Sr₇Ir₄O₁₅ (structure by analogy), solid Sr₄IrO₆ from the Materials Project and solid Sr₆Sb₂O₁₁ (structure by analogy). That heat depends on how stable solid Sr₇Ir₄O₁₅ and solid Sr₆Sb₂O₁₁ really are, for which only a predicted structure was used. The higher the heat at saturation, the less dissolves.", "With the Sb on Ir, relaxing moves the nearest atoms: 6 O by 0.03 Å inwards on average. The Sb stays on the site, and as nearest neighbours has 6 O at 1.96 to 2.01 Å. By the cell's stress and the host's bulk modulus, each atom of Sb would swell the crystal by 5.2 Å³, or 38% of a mean atom's volume. The Sb has next to no moment. It changes the crystal's net moment by −1.68 μB.", "On Sr the Sb would change the volume by +1.6 Å³, has next to no moment, and has 8 O at 2.17 to 3.11 Å. On O1 it would change the volume by +24.6 Å³, has a moment of 0.29 μB along the host's, and has 1 Ir at 2.45 Å and 1 Sr at 2.80 Å.", "With the Sb on O2, a check fails. Of the 69 atoms over 5.1 Å away, it moves 1 by more than the 0.5 Å that is allowed. The largest such move is Sr's 0.57 Å, so the supercell may be too small for it, or the crystal unstable. That bears only on a much dearer site's figure.", "No site between the atoms was calculated. Each cell was relaxed again after the Sb had been pushed 0.3 Å off its place, so that no symmetry could hold it. That gained no more than 0.02 eV. A lower form may still have been missed. Zero-point motion and the entropy of vibrations are left out.", "The remaining notes are on the crystal's structure and ground state.", "The magnetic order is undecided, since the lowest states are too close to rank with confidence.", "The Ir ions lie on a symmetry axis and, by a rough count from the net moment, may have their d level partly filled. Uniform strains that split it led to no clearly lower state, but no run started from a Jahn–Teller distortion that alternates from ion to ion. So r²SCAN could have missed a gap that needs such a distortion, or an order of the orbitals or charges.", "The ground state's Fermi level lies about 0.7 eV below a gap of about 0.8 eV, with 4 holes between them for every 28 atoms.", "Spin–orbit coupling takes the ground state's largest spin moment from 0.46 to 0.09 μB."]}, "run_times": {"this_property": ["Choice of a supercell, 2 runs: 1 to 2 s each on 16 vCPUs (AMD EPYC).", "r²SCAN single point (28 atoms, 384 k-points, spin-polarised): 78 s on 16 vCPUs (AMD EPYC).", "r²SCAN single point, 2 runs (28 atoms, 384 k-points, spin-polarised): 63 to 76 s each on 16 vCPUs (AMD EPYC).", "r²SCAN single point, 4 runs (112 atoms, 96 k-points, spin-polarised): 8.6 to 9.7 min each on 32 vCPUs (AMD EPYC), summing to 36 min.", "r²SCAN relaxation in a fixed cell, 12 runs (112 atoms, 12 k-points, spin-polarised): from 3.2 min (5 steps) to 13 min (25 steps) on 16 vCPUs (AMD EPYC), summing to 59 min.", "Together these used 36 vCPU-hours.", "Its runs, timed or not, include those on the perfect crystal, but not any shared ones behind its elements' energies and its competing phases."]}}